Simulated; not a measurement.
{"formula": "Ca5Ga3", "space_group": "I4/mcm", "property": "magnetic moments under pressure", "method": {"name": "r²SCAN, from cells of slightly less and more volume with the shape and atoms relaxed, at 0 K", "program": "dft", "known_error": "In our tests of r²SCAN on three strongly magnetic metals, the net moment's fall with pressure was within 12% of the measured one in two of them, but three times too small in YFe₂, and in 29 crystals whose d ln m/d ln V was 1 or more, another meta-GGA found no magnetic order in half, and typically differed by a factor of two in the rest."}, "caution": "Some of these results are doubtful; see the notes after them.", "values": {"log_moment_slope_with_log_volume": 0.66, "hydrostatic_bulk_modulus_GPa": 32.9}, "structure": {"cell": {"a": 7.914, "c": 14.886}, "sites": [["Ca", "4c", 0, 0, 0], ["Ca", "16l", 0.1789, 0.6789, 0.1436], ["Ga", "4a", 0, 0, 0.25], ["Ga", "8h", 0.391, 0.891, 0]], "relaxed_in": "r²SCAN", "starting_structure": "a calculated one from the Materials Project"}, "ground_state": {"method": "r²SCAN", "program": "dft", "energy_above_hull_meV_per_atom": 6, "magnetic_order": "ferromagnetic", "kind_of_order_is_decided_in_this_method": false}, "notes_on_the_results": {"notes": ["With 2% less and more volume (steps of 0.02 in ln V), and the shape and atoms relaxed, in the same magnetic order, the pressure changes by +0.69 and −0.63 GPa, which is a bulk modulus of 32.9 GPa. Each 1% of volume changes a by 0.30% and c by 0.40%.", "The integral of the spin density's size, which is 0.07 μB per atom, changes by −1.36% when squeezed and by +1.26% when stretched, so d ln m/d ln V is 0.66. The net moment changes by −0.003 and +0.002 μB per formula unit.", "Its elastic constants didn't settle whether the structure is mechanically stable, and these results are for it with its symmetry kept.", "The remaining notes are on the crystal's structure and ground state.", "The magnetic order is undecided, since the lowest states are too close to rank with confidence. DFT often gives a metal weak moments that the real one lacks, so this one's may not be real."]}, "run_times": {"this_property": ["r²SCAN relaxation in a fixed cell, 7 runs (16 atoms, 200 k-points, spin-polarised): from 39 s (2 steps) to 83 s (4 steps) on 16 vCPUs (AMD EPYC), summing to 6.3 min."]}}